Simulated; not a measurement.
{"formula": "CaMo2O7", "space_group": "P2_1", "property": "band gap under pressure", "method": {"name": "r²SCAN, from cells of slightly less and more volume with the shape and atoms relaxed, at 0 K", "program": "dft", "known_error": "In our tests of r²SCAN on nine mostly stiff crystals without moments, the gap's dE/d ln V was on average 1.0 eV from the measured one and its dE/dP 7 meV per GPa, though a soft crystal's error per GPa can be many times that."}, "notes": ["The remaining notes are on the crystal's structure and ground state.", "In a wide-gap oxide of Ti, V, Nb, Ta, Mo or W, the gap in r²SCAN is typically 0 to 15% below the measured edge of absorption, by our tests."], "caution": "Some of these results are doubtful; see the notes after them.", "structure": {"cell": {"a": 6.99, "b": 7.333, "c": 7.359, "beta": 100.93}, "sites": [["Ca", "2a", 0.1264, 0, 0.0391], ["Mo", "2a", 0.2429, 0.1082, 0.5648], ["Mo", "2a", 0.3541, 0.5095, 0.0878], ["O", "2a", 0.1019, 0.0457, 0.7267], ["O", "2a", 0.1699, 0.9959, 0.3533], ["O", "2a", 0.1865, 0.6843, 0.012], ["O", "2a", 0.2056, 0.3163, 0.0663], ["O", "2a", 0.2274, 0.3369, 0.5315], ["O", "2a", 0.4765, 0.9905, 0.0546], ["O", "2a", 0.4925, 0.548, 0.3247]], "relaxed_in": "r²SCAN", "starting_structure": "a calculated one from the Alexandria database"}, "values": {"gap_slope_with_pressure_meV_per_GPa": -2.1, "gap_slope_with_log_volume_eV": 0.05, "least_direct_gap_slope_with_log_volume_eV": 0.08, "hydrostatic_bulk_modulus_GPa": 22.0}, "ground_state": {"method": "r²SCAN", "program": "dft", "energy_above_hull_meV_per_atom": 98, "band_gap_eV": 4.0, "magnetic_order": "none"}, "notes_on_the_results": {"notes": ["With 2% less and more volume (steps of 0.02 in ln V), and the shape and atoms relaxed, the pressure changes by +0.41 and −0.47 GPa, which is a bulk modulus of 22.0 GPa. Each 1% of volume changes a by 0.24%, b by 0.43% and c by 0.38%, and the angles too.", "The r²SCAN gap changes by −3 meV when squeezed and by −1 meV when stretched, so dE/d ln V is 0.05 eV and dE/dP is −2.1 meV per GPa. The two sides differ, so that slope is rough.", "The least direct gap changes by −4 meV when squeezed and by 0 meV when stretched, so its dE/d ln V is 0.08 eV and its dE/dP is −3.9 meV per GPa. The two sides differ, so that slope is rough.", "A slope of under 1 eV in the volume is within the method's error, so even its sign is unsure."]}, "run_times": {"this_property": ["r²SCAN relaxation in a fixed cell, 9 runs (20 atoms, 120 k-points): from 30 s (3 steps) to 57 s (6 steps) on 16 vCPUs (AMD EPYC), summing to 6.8 min.", "r²SCAN single point with band energies, 3 runs (20 atoms): from 14 s (24 k-points, bands at 38 k-points) to 19 s (24 k-points, bands at 53 k-points) on 16 vCPUs (AMD EPYC), summing to 49 s.", "Together these used 2.0 vCPU-hours."]}}